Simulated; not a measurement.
{"formula": "BaMn2P2", "space_group": "I4/mmm", "property": "relaxed structure and ground state", "method": {"name": "MS2", "program": "VASP 6.6.1", "in_general": "The crystal is relaxed with density functional theory in VASP, a plane-wave PAW code, using MS2, a meta-GGA functional, with spin. DFT starts from a learned potential's guess (PET-MAD or PET-OMat) where that lies near the starting structure, and from the starting structure too where the guess goes far. A few collinear magnetic orders are tried wherever a moment survives, and the relaxation keeps the starting symmetry unless such an order lowers it. All this is at 0 K, for perfectly ordered crystals, without zero-point energy, spin–orbit coupling, a Hubbard U or long-range dispersion forces. VASP gives the energies, forces and stresses, and our own optimiser moves the atoms and the cell, with the stress corrected for the finite cutoff. In our tests, runs on one structure settled in states up to 0.17 eV per atom apart, and volumes were up to 8% too small."}, "structure": {"cell": {"a": 3.981, "c": 13.021}, "sites": [["Ba", "2a", 0, 0, 0], ["Mn", "4d", 0, 0.5, 0.25], ["P", "4e", 0, 0, 0.3551]], "relaxed_in": "MS2", "starting_structure": "a measured one from the Crystallography Open Database", "before_relaxation": {"space_group": "I4/mmm", "cell": {"a": 4.037, "c": 13.061}, "sites": [["Ba", "2a", 0, 0, 0], ["Mn", "4d", 0, 0.5, 0.25], ["P", "4e", 0, 0, 0.357]]}}, "values": {"volume_Å3_per_atom": 20.64, "density_g_per_cm3": 4.97, "formation_energy_eV_per_atom": -0.864, "band_gap_eV": 0.27, "least_direct_gap_eV": 0.34, "magnetic_order": "antiferromagnetic", "net_spin_moment_μB_per_formula_unit": 0.0, "largest_atomic_spin_moment_μB": 3.51}, "measured": ["The calculation began from the structure of COD 7221162 (Zeitschrift fuer Naturforschung, Teil B. Anorganische Chemie, Organische Chemie (33,1978-41,1986) 35 141 1980)."], "notes_on_the_results": {"notes": ["Relaxed BaMn₂P₂: space group I4/mmm, 5 atoms in the primitive cell, 20.64 Å³ per atom, 4.97 g/cm³", "Neighbours: Ba has 8 P at 3.39 Å [BaP₈ cube]. Mn has 4 P at 2.42 Å and 4 Mn at 2.82 Å [MnP₄ tetrahedron]. P has 4 Mn at 2.42 Å and 4 Ba at 3.39 Å. The shortest Ba–Mn distance is 3.82 Å and Ba–Ba 3.98 Å.", "Formation energy: −0.864 eV per atom, from bcc Ba (space group Im-3m), antiferromagnetic distorted δ-Mn (space group I4/mmm, not its usual form) and black P (space group Cmce; measured enthalpies usually start from red P or else from white P, which lies higher).", "Magnetism: antiferromagnetic, with no net moment. Spins are opposed in all of the Mn–Mn pairs at 2.82 Å and in none at 3.98 Å. The spins form alternating (101) layers, 1.9 Å apart. The moments within atomic spheres, whose radii are about 0.4 of each atom's shortest bond and so grow with it, are Mn ±3.51 μB.", "This is the lowest state found from 22 collinear starts. On one structure close to the final one, rougher runs with fewer k-points give the states these energies in meV per Mn, by the share of Mn–Mn pairs that are opposed: this order (all at 2.82 Å and all at 6.51 Å), −476; all at 2.82 Å and none at 6.51 Å, −455; half at 2.82 Å and none at 6.51 Å, −327; half at 2.82 Å and half at 6.51 Å, −255; parallel, 0. With each relaxed and with the full k-points, this state lies 248 meV per Mn below parallel spins. The list leaves out further states, from −11.4 up.", "Band gap (MS2): 0.27 eV, indirect, from a point near k = (0.03, 0.02, 0) to a point near k = (0, 0, 0.53). At their nearest, the two edges' k-points lie 0.26 Å⁻¹ apart. The least direct gap is 0.34 eV, at a point near k = (0, 0, 0.53). Here k is in the reciprocal axes of the conventional cell."]}, "run_times": {"this_calculation": ["The learned potential PET-OMat, first guess at the structure, which DFT may not use (5 atoms): 7 s on 4 vCPUs (AMD EPYC).", "VASP, MS2 single point, 27 runs: from 78 s (5 atoms, 243 k-points, light settings) to 16 min (10 atoms, 144 k-points, spin-polarised, light settings) on 4 vCPUs, summing to 3.3 h.", "VASP, MS2 single point, 5 runs (spin-polarised): from 7.3 min (10 atoms, 144 k-points, light settings) to 24 min (20 atoms, 108 k-points, light settings) on 16 vCPUs, summing to 65 min.", "The learned potential PET-OMat, finite-difference Hessian to precondition DFT's relaxation, 8 runs: from 7 s to 16 s (both of those: 5 atoms) on 4 vCPUs, summing to 81 s.", "VASP, MS2 relaxation, 8 runs (spin-polarised): from 9.0 min (5 atoms, 512 k-points, 3 steps) to 91 min (10 atoms, 120 k-points, 12 steps) on 16 vCPUs, summing to 3.6 h.", "VASP, MS2 single point with band energies (5 atoms, 243 k-points, bands at 178 k-points, spin-polarised): 7.1 min on 16 vCPUs (AMD EPYC).", "Together these used 89 vCPU-hours."]}}